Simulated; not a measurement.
{"formula": "La3Co2Ga3", "space_group": "C2/m", "property": "surface energy and work function", "of": {"face": "(1 0 0)", "terminations": ["Ga, with La at 0.23 Å beneath it as cut", "LaGa, with Ga at 2.37 Å beneath it as cut"]}, "method": {"name": "r²SCAN on a slab", "program": "dft", "known_error": "In our r²SCAN tests, work functions were 0.2 eV too low on average and up to 0.7 (37 faces of 16 crystals), and five elements' mean surface energies within 21% of measurement; compounds' are untested."}, "notes": ["The slab has no spin, so any moment that Co would take up at the face is left out.", "The surface stress is rough: in our test on one face of a metal, it went from 0.8 to 1.9 N/m with the mesh and the thickness.", "The cut breaks 18.3 La–Ga (3.23 to 3.40 Å), 9.2 La–La (3.52 to 3.69 Å), 4.6 Ga–Ga (3.31 Å) and 4.6 La–Co (3.37 Å) bonds per nm², for the two new faces together.", "The slab's two sides differ, so its energy and stress are their means, and any pair of numbers is in the order of the terminations.", "The slab is bare and stoichiometric. A learned potential (PET-OMat) chose its cut and starting positions, from which r²SCAN relaxed it, with its middle held. A reconstruction may have been missed, and no other thickness was tried.", "The remaining notes are on the crystal's structure and ground state.", "r²SCAN puts the magnetic metals Cr, Fe and Co too low in energy beside many of their compounds, so one that has been made can seem unstable, most of all where that element is among its competing phases."], "structure": {"cell": {"a": 16.261, "b": 4.374, "c": 4.996, "beta": 100.14}, "sites": [["La", "2a", 0, 0, 0], ["La", "4i", 0.1623, 0, 0.5678], ["Co", "4i", 0.2098, 0, 0.0677], ["Ga", "2d", 0, 0.5, 0.5], ["Ga", "4i", 0.3521, 0, 0.9514]], "relaxed_in": "r²SCAN", "starting_structure": "a calculated one from the Open Quantum Materials Database", "slab": {"atoms": 16, "thickness_A": 16.0, "surface_cell": {"a": 4.37, "b": 5.0, "gamma": 90.0}}}, "values": {"mean_surface_energy_J_per_m2": 0.74, "work_function_eV": [3.0, 2.95], "mean_tensile_surface_stress_averaged_over_directions_N_per_m": 1.3, "outer_atoms_move_out_from_slab_middle_A": [{"Ga": -0.11}, {"La": -0.02, "Ga": -0.31}]}, "ground_state": {"method": "r²SCAN", "program": "dft", "energy_above_hull_meV_per_atom": 60, "magnetic_order": "none"}, "run_times": {"this_property": ["The learned potential PET-OMat, first guess at the structure, which DFT may not use (8 atoms): 12 s on 4 vCPUs (AMD EPYC).", "The learned potential PET-OMat, screening and relaxations of candidate slabs, 3 runs (at most 112 atoms): from 49 s (1 face) to 4.3 min (15 faces) on 16 vCPUs (AMD EPYC), summing to 6.1 min.", "r²SCAN relaxation in a fixed cell (16 atoms, 72 k-points, cell with vacuum, 6 steps): 2.1 min on 4 vCPUs (AMD EPYC 9R45).", "r²SCAN relaxation in a fixed cell, 4 runs (cell with vacuum): from 70 s (24 atoms, 45 k-points, 7 steps) to 2.1 min (48 atoms, 20 k-points, 6 steps) on 16 vCPUs (AMD EPYC), summing to 6.0 min.", "r²SCAN single point, 2 runs: 1.7 min (8 atoms, 1,287 k-points) and 3.7 min (16 atoms, 143 k-points, cell with vacuum) on 4 vCPUs.", "r²SCAN single point, 8 runs: from 28 s (8 atoms, 1,274 k-points) to 2.6 min (48 atoms, 49 k-points, cell with vacuum) on 16 vCPUs, summing to 9.4 min.", "Together these used 6.3 vCPU-hours.", "These runs were for 5 cuts of its faces together."]}}